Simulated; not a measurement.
{"formula": "NaMg2(SO3)2(OH)·H2O", "space_group": "P-1", "property": "orbital make-up of the electronic states", "method": {"name": "r²SCAN+rVV10, with Löwdin's projections of the states", "program": "our DFT code", "known_error": "In our tests on 61 crystals, our DFT code and VASP agreed within 0.05 eV on a centre and 1 point on a share nine times in ten, but another choice of orbitals often changes a share by 10 to 60% of itself, and typically moves a centre by 0.1 eV, or by 0.3 for an early metal's d and 0.7 for a metal's p."}, "notes": ["Our DFT code projects the states on free atoms' orbitals, made orthogonal by Löwdin's method, and our own script averages over energy, so counts and shares are approximate.", "A shell's centre is the mean energy of the middle 80% of its filled states, over all its element's atoms, and its marks are the means around their 10% and 90% points. Its count includes its share of the bonds, so a formally empty shell has one too.", "What a shell has below the lowest energy that is counted, as in the 2s bands of N, O and F, is left out, so its count can be short.", "Energies are from the valence-band top, and states are counted down to −12 eV. A shell may have gaps between its marks, so its centre is a mean and needn't be a level. Weight in a distant band can pull a mark far out, and the centre too.", "The shares of the highest filled and the lowest empty state are means over any states that are degenerate with them. Those within 0.3 eV can differ, since a flatter band nearby can outweigh that state.", "The rest of the states lies in shells that aren't named, such as most elements' outer s, or in no orbital, as between the atoms. Most metals' empty p shells aren't projected on, so their neighbours' counts and shares take in part of that weight.", "The remaining notes are on the crystal's structure and ground state.", "The gap in r²SCAN+rVV10 is typically 20 to 30% too narrow, by our tests."], "values": {"filled_shells": {"H 1s": {"electrons_per_atom": 0.3, "centre_eV": -7.31, "lower_mark_eV": -8.6, "upper_mark_eV": -4.9}, "S 3p": {"electrons_per_atom": 2.1, "centre_eV": -5.31, "lower_mark_eV": -7.4, "upper_mark_eV": -0.6}, "O 2p": {"electrons_per_atom": 5.1, "centre_eV": -3.72, "lower_mark_eV": -7.6, "upper_mark_eV": -1.3}}, "shares_within_0.3_eV_of_the_valence_band_top_percent": {"O 2p": 59, "S 3p": 21, "the rest": 20}, "shares_within_0.3_eV_of_the_conduction_band_bottom_percent": {"S 3p": 38, "O 2p": 18, "H 1s": 6, "the rest": 38}, "shares_of_the_highest_filled_state_percent": {"O 2p": 59, "S 3p": 21, "the rest": 20}, "shares_of_the_lowest_empty_state_percent": {"S 3p": 35, "O 2p": 18, "H 1s": 8, "the rest": 39}}, "structure": {"cell": {"a": 6.278, "b": 7.675, "c": 8.815, "alpha": 100.29, "beta": 109.63, "gamma": 112.26}, "sites": [["Na", "2i", 0.0679, 0.178, 0.4141], ["Mg", "1a", 0, 0, 0], ["Mg", "1d", 0.5, 0, 0], ["Mg", "2i", 0.3186, 0.8273, 0.3102], ["H", "2i", 0.0518, 0.5567, 0.7679], ["H", "2i", 0.1167, 0.7133, 0], ["H", "2i", 0.1992, 0.4439, 0.2296], ["S", "2i", 0.2571, 0.2582, 0.7999], ["S", "2i", 0.4359, 0.6964, 0.6534], ["O", "2i", 0.0156, 0.8319, 0.3449], ["O", "2i", 0.0987, 0.5168, 0.2141], ["O", "2i", 0.2138, 0.8542, 0.0722], ["O", "2i", 0.2337, 0.0865, 0.8756], ["O", "2i", 0.2861, 0.2509, 0.2307], ["O", "2i", 0.322, 0.7466, 0.7734], ["O", "2i", 0.4054, 0.2444, 0.6977], ["O", "2i", 0.4698, 0.8596, 0.5711]], "relaxed_in": "r²SCAN+rVV10", "starting_structure": "a calculated one from the Materials Project"}, "ground_state": {"method": "r²SCAN+rVV10", "program": "our DFT code", "energy_above_hull_meV_per_atom": 50, "magnetic_order": "none"}, "run_times": {"this_property": ["Our DFT code, r²SCAN+rVV10 single point with density of states (32 atoms, 80 k-points, 693-point k-mesh for the density of states): 77 s on 16 vCPUs (AMD EPYC)."]}}